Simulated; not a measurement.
{"formula": "Sc4ZrIn2", "space_group": "P-1", "property": "altermagnetism and spin splitting", "method": {"name": "r²SCAN", "program": "dft", "known_error": "Its classing of a given order agreed with a second analysis for all 137 antiferromagnets in our tests, so it is as sure as the calculated order and structure."}, "caution": "The crystal's structure or ground state is in some doubt; see the notes after the results.", "structure": {"cell": {"a": 6.114, "b": 7.853, "c": 7.892, "alpha": 118.36, "beta": 95.38, "gamma": 95.92}, "sites": [["Sc", "2i", 0.0311, 0.2567, 0.4254], ["Sc", "2i", 0.2129, 0.4598, 0.1865], ["Sc", "2i", 0.2982, 0.5831, 0.8603], ["Sc", "2i", 0.428, 0.1381, 0.7158], ["Zr", "2i", 0.2542, 0.0199, 0.0143], ["In", "2i", 0.0465, 0.8166, 0.2266], ["In", "2i", 0.4723, 0.7117, 0.5857]], "relaxed_in": "r²SCAN", "starting_structure": "a calculated one from the Alexandria database"}, "values": {"is_altermagnet": false, "largest_spin_moment_within_a_sphere_μB": 0.25}, "ground_state": {"method": "r²SCAN", "program": "dft", "energy_above_hull_meV_per_atom": 101, "magnetic_order": "antiferromagnetic", "kind_of_order_is_decided_in_this_method": false}, "notes_on_the_results": {"notes": ["In the calculated order, spins are parallel out to 3.10 Å, and opposed in all of the Sc4–Zr pairs at 3.14 Å and in none of the Sc4–Sc4 pairs at 3.32 Å. An element's sites are numbered as they come in the structure. The real crystal's pattern can be another.", "It isn't an altermagnet, since a translation takes one spin's atoms to the other's, which makes the two spins' bands the same at every k-point. None of the orders that were searched is one.", "The remaining notes are on the crystal's structure and ground state.", "The crystal's relaxation moved far from the starting structure.", "The magnetic order is undecided, since the lowest states are too close to rank with confidence. DFT often gives a metal weak moments that the real one lacks, so this one's may not be real."]}}